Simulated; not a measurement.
{"formula": "GdPtSn", "space_group": "P-62m", "property": "plasma frequency and Fermi velocity", "method": {"name": "r²SCAN", "program": "The DFT code and BoltzTraP2 26.3.1", "known_error": "In our tests on 28 metals, its plasma frequencies missed the measured ones by 13% in the median and were mostly too high, most of all in the magnets Fe and FeSn, at 1.7 and 2.6 times the measured."}, "notes": ["BoltzTraP2 interpolated the bands from 108 irreducible k-points. The sums over the Fermi surface are at 300 K, without spin–orbit coupling. The plasma frequency is Drude's, unscreened. All electrons are taken to have one mean free path λ, which isn't calculated. Correlations that make electrons heavier are left out.", "These are the figures of the magnetic order that is given, and can change much with that order.", "The remaining notes are on the crystal's structure and ground state.", "r²SCAN can choose the wrong magnetic order in a metal."], "caution": "The crystal's structure or ground state is in some doubt; see the notes after the results.", "structure": {"cell": {"a": 7.51, "c": 4.057}, "sites": [["Gd", "3f", 0.4072, 0, 0], ["Pt", "1a", 0, 0, 0], ["Pt", "2d", "1/3", "2/3", 0.5], ["Sn", "3g", 0.7431, 0, 0.5]], "relaxed_in": "r²SCAN", "starting_structure": "a calculated one from the Materials Project"}, "values": {"plasma_frequency_eV": 2.57, "rms_fermi_velocity_1e5_m_per_s": 4.36, "resistivity_times_mean_free_path_1e-16_ohm_m2": 34.6, "lowest_plasma_frequency_eV": 1.97, "highest_plasma_frequency_eV": 3.47, "resistivity_times_mean_free_path_along_best_axis_1e-16_ohm_m2": 18.7, "resistivity_times_mean_free_path_along_worst_axis_1e-16_ohm_m2": 60.2, "spin_polarisation_of_current_percent": -3}, "ground_state": {"method": "r²SCAN", "program": "dft", "energy_above_hull_meV_per_atom": 0, "magnetic_order": "ferromagnetic", "kind_of_order_is_decided_in_this_method": false}, "notes_on_the_results": {"notes": ["The plasma frequency is 1.97 eV in the ab plane and 3.47 along c, with a root mean square of 2.57.", "The resistivity times λ is 60.2 × 10⁻¹⁶ Ω m² in the ab plane and 18.7 along c, with a harmonic mean of 34.6.", "The mean plasma frequency is 1.79 eV for the majority spin and 1.84 eV for the minority spin, which add in squares. In these sums the two spins have 0.15 and 0.14 states per eV and atom, with root-mean-square velocities of 4.19 and 4.55 × 10⁵ m/s. With one relaxation time, the current's spin polarisation is 3%, in favour of the minority spin.", "The remaining notes are on the crystal's structure and ground state.", "The magnetic order is undecided, since the lowest states are too close to rank with confidence."]}, "run_times": {"this_property": ["r²SCAN single point with band energies, 3 runs (9 atoms, 576 k-points, spin-polarised): from 34 s (bands at 49 k-points) to 66 s (bands at 320 k-points) on 16 vCPUs (AMD EPYC), summing to 2.4 min.", "BoltzTraP2, band interpolation and Boltzmann transport, 2 runs (9 atoms, 11 bands): 7 s (108 irreducible k-points) and 8 s (49 irreducible k-points) on 4 vCPUs (Intel Xeon).", "Together these used 39 vCPU-minutes."]}}